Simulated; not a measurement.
{"formula": "LiAgSnBr4", "space_group": "Imma", "property": "electric field gradients and quadrupole couplings", "method": {"name": "r²SCAN+rVV10", "program": "dft", "known_error": "In our tests on 74 crystals, 83 quadrupole couplings of various elements lay typically 10% from the measured ones, and within 25% four times in five, though small ones can be far off."}, "notes": ["The gradients are for atoms at rest. Vzz is the tensor's principal value of largest size. A coupling is the size of eQVzz/h, for the isotope's tabulated quadrupole moment Q (Stone, IAEA, INDC(NDS)-0833, 2021). A site's number counts its element's sites in the structure's order.", "Spin–orbit coupling is left out, which can move the gradients at and beside Sn. In our tests it moved some heavy elements' by next to nothing, and Bi's in Bi₂Se₃ by over half.", "The remaining notes are on the crystal's structure and ground state.", "r²SCAN+rVV10 puts Cu's and Ag's filled d levels too high, so such a compound's gap is typically 1 to 2 eV too narrow, and can close."], "caution": "Some of these results are doubtful; see the notes after them.", "structure": {"cell": {"a": 8.159, "b": 8.388, "c": 11.728}, "sites": [["Li", "4e", 0, 0.25, 0.6421], ["Ag", "4c", 0.25, 0.25, 0.25], ["Sn", "4a", 0, 0, 0], ["Br", "8h", 0, 0.0121, 0.2521], ["Br", "8i", 0.2405, 0.25, 0.501]], "relaxed_in": "r²SCAN+rVV10", "starting_structure": "a calculated one from the Alexandria database"}, "values": {"sites": {"Li": {"Vzz_1e21_V_per_m2": -0.045, "asymmetry": 0.52, "isotope": "7Li", "quadrupole_coupling_size_MHz": 0.044, "highest_NQR_line_MHz": 0.023}, "Ag": {"Vzz_1e21_V_per_m2": 3.18, "asymmetry": 0.16}, "Sn": {"Vzz_1e21_V_per_m2": -2.3, "asymmetry": 0.08}, "Br1": {"Vzz_1e21_V_per_m2": 5.41, "asymmetry": 0.85, "Vzz_axis": "at 26° to its shortest bond (to Li)", "isotope": "79Br", "quadrupole_coupling_size_MHz": 40.4, "highest_NQR_line_MHz": 22.5}, "Br2": {"Vzz_1e21_V_per_m2": 6.7, "asymmetry": 0.98, "isotope": "79Br", "quadrupole_coupling_size_MHz": 50.0, "highest_NQR_line_MHz": 28.7}}}, "ground_state": {"method": "r²SCAN+rVV10", "program": "dft", "energy_above_hull_meV_per_atom": 45, "magnetic_order": "none"}, "notes_on_the_results": {"notes": ["By Löwdin's projections, Br1's p orbital along the axis of Vzz holds 1.81 electrons, and the two across it 1.87 each on average; Br2's p orbital along the axis of Vzz holds 1.79 electrons, and the two across it 1.84 each on average. These counts move charge from anions to cations, so they compare only between sites with like neighbours, and to about 0.03 electron. In our tests an imbalance of under 0.2 electron followed the gradient poorly.", "Where the asymmetry is near 1, Vzz's sign and axis say little."]}, "run_times": {"this_property": ["r²SCAN+rVV10 single point with electric field gradients (14 atoms, 5×5×5 k-mesh): 9 s on 16 vCPUs (Intel Xeon).", "r²SCAN+rVV10 single point (14 atoms, 5×5×5 k-mesh): 15 s on 16 vCPUs (Intel Xeon).", "Together these used 6.4 vCPU-minutes."]}}